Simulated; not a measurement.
{"formula": "K3Tl3ZrO8", "space_group": "R-3m", "property": "Bader charges", "method": {"name": "r²SCAN, with Bader's analysis of the density", "program": "our DFT code", "known_error": "In our tests on over 100 crystals, our DFT code's and VASP's mean charges of an element differed by 0.01 e in the median, and by about 0.3 e at most, in perchlorates, where our DFT code's match a calculation with all the electrons."}, "notes": ["Sites are numbered by element in the order of the structure's list, and are given only where an element's atoms differ by 0.05 e or more.", "A Bader charge is not an oxidation state: in a salt it's usually smaller, and in an alloy it also counts how the atoms share the space.", "Our own script averages the atoms' charges, and gives any maximum of the density on a bond between two like atoms of a non-metal or metalloid to those atoms.", "The values leave out spin–orbit coupling.", "The remaining notes are on the crystal's structure and ground state.", "The gap in r²SCAN is typically 20 to 30% too narrow, by our tests."], "structure": {"cell": {"a": 6.751, "c": 18.828}, "sites": [["K", "9d", 0.5, 0, 0.5], ["Tl", "9e", 0.5, 0, 0], ["Zr", "3a", 0, 0, 0], ["O", "6c", 0, 0, 0.2717], ["O", "18h", 0.1533, 0.8467, 0.0612]], "relaxed_in": "r²SCAN", "starting_structure": "a calculated one from the Alexandria database"}, "values": {"mean_charges_e": {"K": 0.84, "Tl": 1.54, "Zr": 2.64, "O": -1.23}, "charges_of_unlike_sites_e": {"O1": -1.13, "O2": -1.26}, "mean_basin_volumes_Å3": {"K": 18.9, "Tl": 16.6, "Zr": 10.2, "O": 15.5}}, "ground_state": {"method": "r²SCAN", "program": "our DFT code", "energy_above_hull_meV_per_atom": 60, "magnetic_order": "none"}, "notes_on_the_results": {"notes": ["The basins leave out 3% of the cell, where the density is under 0.001 electrons per bohr³."]}, "run_times": {"this_property": ["Our DFT code, r²SCAN single point with Bader charges (15 atoms, 196 k-points): 27 s on 4 vCPUs (Intel Xeon)."]}}